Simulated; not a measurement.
{"formula": "La2Zr2O7", "space_group": "Fd-3m", "property": "surface energy and band edges", "of": {"face": "(2 1 1)", "terminations": ["half a plane of LaZrO, with O at 0.38 Å beneath it as cut", "half a plane of LaZrO, with O at 0.38 Å beneath it as cut"]}, "method": {"name": "r²SCAN on a slab", "program": "dft"}, "notes": ["The cut leaves half of one plane on each side, and a face that ends in a whole plane can have very different values.", "The cut breaks 14.0 La–O (2.34 to 2.64 Å) and 7.0 Zr–O (2.11 Å) bonds per nm², for the two new faces together.", "The slab's two sides end in the same planes, but their atoms may lie differently, so its energy and stress are their means, and any pair of numbers has one for each.", "The slab is bare and stoichiometric. A learned potential (PET-OMat) chose its cut.", "The remaining notes are on the crystal's structure and ground state.", "The gap in r²SCAN is typically 20 to 30% too narrow, by our tests."], "caution": "Some of these results are doubtful; see the notes after them.", "structure": {"origin_choice": 2, "cell": {"a": 10.814}, "sites": [["La", "16c", 0, 0, 0], ["Zr", "16d", 0.5, 0.5, 0.5], ["O", "8a", 0.125, 0.125, 0.125], ["O", "48f", 0.4184, 0.125, 0.125]], "relaxed_in": "r²SCAN", "starting_structure": "a measured one from the Crystallography Open Database", "slab": {"atoms": 176, "thickness_A": 17.7, "surface_cell": {"a": 7.65, "b": 18.73, "gamma": 90.0}}}, "values": {"mean_surface_energy_J_per_m2": null, "ionisation_energy_eV": null, "electron_affinity_eV": null}, "ground_state": {"method": "r²SCAN", "program": "dft", "energy_above_hull_meV_per_atom": 0, "magnetic_order": "none"}, "notes_on_the_results": {"notes": ["As cut, the slab has an electric field inside, from a polar cut or from charge that passes between its sides, and it wasn't relaxed. Another termination of this face needn't have one. Such a field tilts a slab's levels, and makes its energy depend on its thickness. So its figures are unreliable, and none is given as a value.", "The remaining notes are on the crystal's structure and ground state.", "Learned potentials relaxed some other structures of this formula and put them higher, and DFT didn't calculate them, so one may still be lower."], "on_the_method": {"known_error": "None applies, since it gives no value."}}, "run_times": {"this_property": ["The learned potential PET-OMat, first guess at the structure, which DFT may not use (22 atoms): 8 s on 4 vCPUs (AMD EPYC).", "The learned potential PET-OMat, screening and relaxations of candidate slabs, 7 runs: from 75 s (at most 128 atoms, 1 face) to 5.2 min (at most 200 atoms, 1 face) on 16 vCPUs, summing to 18 min.", "r²SCAN single point, 23 runs: from 14 s (22 atoms, 66 k-points) to 77 min (176 atoms, 6 k-points, cell with vacuum) on 16 vCPUs, summing to 4.3 h.", "r²SCAN single point, 6 runs (22 atoms): from 7 s (36 k-points) to 28 s (90 k-points) on 4 vCPUs (AMD EPYC), summing to 94 s.", "r²SCAN single point, 8 runs (cell with vacuum): from 29 min (132 atoms, 40 k-points) to 2.8 h (176 atoms, 32 k-points) on 32 vCPUs (AMD EPYC), summing to 7.7 h.", "r²SCAN relaxation in a fixed cell, 2 runs (3 k-points, cell with vacuum): 12 min (110 atoms, 6 steps) and 52 min (176 atoms, 9 steps) on 16 vCPUs (AMD EPYC).", "r²SCAN single point with band energies (176 atoms, 6 k-points, bands at 10 k-points, cell with vacuum): 36 min on 16 vCPUs (AMD EPYC).", "r²SCAN single point with band energies, 2 runs (22 atoms, bands at 1 k-point): 3 s (16 k-points) and 6 s (3×3×3 k-mesh) on 4 vCPUs (AMD EPYC).", "HSE06 single point (22 atoms, 16 k-points): 33 s on 16 vCPUs (Intel Xeon).", "HSE06 single point (110 atoms, 2 k-points, cell with vacuum): 96 min on 32 vCPUs (Intel Xeon).", "Together these used 400 vCPU-hours.", "These runs were for 11 cuts of its faces together."]}}